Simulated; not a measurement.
{"formula": "Bi6Cr2O15", "space_group": "Ccc2", "property": "vacancy", "of": {"defect": "O vacancy", "charge": 0}, "method": {"name": "r²SCAN supercell, relaxed in a fixed cell", "program": "dft", "known_error": "In 25 pure metals the vacancy's energy was 0.3 eV from the measured one on average and up to 1.1 eV off, and O's in twelve oxides 0.8 eV and up to 1.9; no alloy or metallic compound was checked, and of magnetic compounds only two oxides, whose O vacancies were 0.3 and 0.9 eV too high."}, "notes": ["Only the neutral defect was calculated, though in a crystal with a gap a charged one may cost less.", "An element's sites are numbered in the order in which the structure lists them.", "The values leave out spin–orbit coupling."], "structure": {"cell": {"a": 12.466, "b": 19.912, "c": 5.921}, "sites": [["Bi", "8d", 0.0993, 0.2015, -0.0005], ["Bi", "8d", 0.1081, 0.0642, 0.3989], ["Bi", "8d", 0.1817, 0.4326, 1], ["Cr", "8d", 0.131, 0.3378, 0.5285], ["O", "4a", 0, 0, 0.2231], ["O", "8d", 0.0104, 0.1568, 0.2768], ["O", "8d", 0.0493, 0.275, 0.5871], ["O", "8d", 0.0679, 0.4088, 0.5349], ["O", "8d", 0.1555, 0.097, 0.0517], ["O", "8d", 0.1867, 0.3279, 0.2794], ["O", "8d", 0.2245, 0.3408, 0.7301], ["O", "8d", 0.2478, 0.4982, 0.2642]], "relaxed_in": "r²SCAN", "starting_structure": "a calculated one from the Materials Project"}, "values": {"formation_energy_with_its_atom_put_in_its_element_eV": null, "element_as": null, "change_of_net_moment_muB": null}, "ground_state": {"method": "r²SCAN", "program": "dft", "energy_above_hull_meV_per_atom": 0, "magnetic_order": "none"}, "notes_on_the_results": {"notes": ["Its energy isn't settled. Of the 59 atoms over 5.0 Å away, it moves 2 by more than the 0.5 Å that is allowed. The largest such move is O's 0.66 Å, so the supercell may be too small for it, or the crystal unstable. In a supercell of 92 atoms that repeats every 11.8 Å, the calculation gave 3.00 eV for the vacancy on O5, against O₂ molecules. The cell's net moment changed by 2.00 μB. A lone vacancy's energy in this crystal may be very different, so nothing here counts as a value. A learned potential (PET-OMat) gave DFT its first guess.", "The remaining notes are on the crystal's structure and ground state.", "Without spin–orbit coupling, a wide gap in r²SCAN of an oxide of Bi is typically within about 10% of the measured edge of absorption."]}, "run_times": {"this_property": ["The learned potential PET-OMat, relaxations of a supercell with a vacancy (91 atoms, 8 defect positions): 8.5 min on 16 vCPUs (AMD EPYC).", "r²SCAN relaxation in a fixed cell, 18 runs (9 k-points): from 39 s (91 atoms, 8 steps) to 14 min (91 atoms, 16 steps) on 16 vCPUs, summing to 1.7 h.", "r²SCAN single point, 38 runs: from 37 s (46 atoms, 32 k-points) to 6.4 min (91 atoms, 9 k-points, spin-polarised) on 16 vCPUs, summing to 89 min.", "r²SCAN single point (46 atoms, 18 k-points): 82 s on 4 vCPUs (Intel Xeon).", "Together these used 54 vCPU-hours.", "Its runs, timed or not, include those on the perfect crystal, but not any shared ones behind its element's energy."]}}